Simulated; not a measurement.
{"formula": "BaAgScS3", "space_group": "Pnma", "property": "effective masses", "method": {"name": "r²SCAN without spin–orbit coupling or phonons, as the bare bands' conductivity masses, averaged over each edge's carriers at 300 K", "program": "The DFT code and BoltzTraP2 26.3.1", "known_error": "In our tests against HSE06 with spin–orbit coupling, r²SCAN's mean masses were 8% off for the electrons of 12 semiconductors and 13% off for the holes of nine, which were mostly too light."}, "notes": ["A carrier's mass is the harmonic mean over directions.", "The distance to the next band is the least at one k-point, among the states within 0.1 eV of the edge.", "The remaining notes are on the crystal's structure and ground state.", "r²SCAN puts Cu's and Ag's filled d levels too high, so such a compound's gap is typically 0.6 to 1.1 eV too narrow, and can close."], "values": {"electron_mass_mₑ": 0.94, "electron_masses_by_direction_mₑ": {"along b": 0.44, "along a": 1.3, "along c": 6.9}, "electron_density_of_states_mass_mₑ": 1.5, "effective_density_of_conduction_states_at_300_K_per_cm3": 4.6e+19, "conduction_bottom_at": "Γ", "distance_to_the_next_conduction_band_eV": 0.0, "hole_mass_mₑ": 0.9, "hole_masses_by_direction_mₑ": {"along b": 0.42, "along c": 1.6, "along a": 3.0}, "hole_density_of_states_mass_mₑ": 1.1, "effective_density_of_valence_states_at_300_K_per_cm3": 2.9e+19, "valence_top_at": "Γ", "distance_to_the_next_valence_band_eV": 0.0}, "structure": {"cell": {"a": 13.721, "b": 4.006, "c": 10.132}, "sites": [["Ag", "4c", 0.0047, 0.25, 0.0959], ["Ba", "4c", 0.2651, 0.25, 0.5464], ["Sc", "4c", 0.4837, 0.25, 0.838], ["S", "4c", 0.1073, 0.25, 0.8612], ["S", "4c", 0.136, 0.25, 0.2666], ["S", "4c", 0.4097, 0.25, 0.0684]], "relaxed_in": "r²SCAN", "starting_structure": "a calculated one from the Open Quantum Materials Database"}, "ground_state": {"method": "r²SCAN", "program": "dft", "energy_above_hull_meV_per_atom": 22, "magnetic_order": "none"}, "run_times": {"this_property": ["r²SCAN single point with band energies, 6 runs (24 atoms, 20 k-points): from 13 s (bands at 28 k-points) to 63 s (bands at 320 k-points) on 16 vCPUs (AMD EPYC), summing to 3.6 min.", "BoltzTraP2, band interpolation and Boltzmann transport (24 atoms, 8 bands, 395 irreducible k-points): 9 s on 4 vCPUs (AMD EPYC).", "Together these used 59 vCPU-minutes."]}}